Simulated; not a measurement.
{"series": "Core levels after adsorption of HBr on monoclinic HfO₂(-111)", "what_changes": "how the surface is ended", "about": "These values are gathered from the members' own records, and the series may have further members that aren't given here. A pair of members is compared in the methods that have both. The methods disagree on it if two put it in opposite orders, each by more than any stated margin, and it's otherwise too close to tell if one is within that margin. Signs are counted likewise. A percentage is null where the mean size is within the margin. Agreement between methods doesn't show that they're right.", "quantities": [{"quantity": "Br 3d5/2 binding energy from the clean face's vacuum level, in eV", "methods_and_checks": ["Plane-wave PAW DFT in VASP 6.6.1, as the difference of total energies with and without a core hole, corrected on a surface for the hole's periodic images. Each functional takes the same structure, which r²SCAN+rVV10 in our DFT code relaxed, mostly from a learned potential's proposal. Each element's binding energies are tied to one measured line, so the functionals' agreement on their size shows little, and it's their changes between members that test them. The runs have a frozen core, and on our test molecules r²SCAN's 2p shifts of Al, Si, P and S were on average 6 to 7% larger than all-electron PySCF's, by up to 0.6 eV, and some metals' were off by as large a share or more. A small shift whose initial- and final-state parts nearly cancel can be off by a larger one. A member with unlike atoms of an element gives the sort that its note names. Unless the quantity names an element, that atom can be of another element from one member to the next, as the one that binds comes first. Outside metals each face has its own zero, its vacuum level, so a change of binding energy between faces includes that of their potentials, and spectra wouldn't show it as it stands. Members can differ in their site and coverage, and their own records have the known errors."], "members": [{"member": "bare monoclinic HfO₂(-111)", "note": "3d5/2 of Br in HBr, bonded to H, and to Hf of the surface; its sort is unchecked against measurements", "r²SCAN": 76.89, "HSE06": 76.92, "PBEsol": 76.8}, {"member": "hydroxylated monoclinic HfO₂(-111), with 2.3 terminal OH and 2.3 bridging OH per nm²", "note": "3d5/2 of Br in HBr, bonded to H, and to Hf of the surface; its sort is unchecked against measurements", "r²SCAN": 75.03, "HSE06": 75.06, "PBEsol": 74.98}], "agreement": {"margin": 0.1, "all methods": {"on_each_member's_sign": {"agree": 2, "disagree": 0}, "on_each_pair's_order": {"agree": 1, "disagree": 0}}, "HSE06 against r²SCAN": {"on_each_member's_sign": {"agree": 2, "disagree": 0}, "on_each_pair's_order": {"agree": 1, "disagree": 0}, "mean_difference": 0.03, "mean_absolute_difference_as_percent_of_the_mean_size": 0.0, "mean_absolute_difference_in_changes_between_members_as_percent_of_their_mean_size": 0.0}, "PBEsol against r²SCAN": {"on_each_member's_sign": {"agree": 2, "disagree": 0}, "on_each_pair's_order": {"agree": 1, "disagree": 0}, "mean_difference": -0.07, "mean_absolute_difference_as_percent_of_the_mean_size": 0.1, "mean_absolute_difference_in_changes_between_members_as_percent_of_their_mean_size": 2.2}}}, {"quantity": "shift from free HBr's Br bonded to H, in eV", "methods_and_checks": ["Plane-wave PAW DFT in VASP 6.6.1, as the difference of total energies with and without a core hole, corrected on a surface for the hole's periodic images. Each functional takes the same structure, which r²SCAN+rVV10 in our DFT code relaxed, mostly from a learned potential's proposal. Each element's binding energies are tied to one measured line, so the functionals' agreement on their size shows little, and it's their changes between members that test them. The runs have a frozen core, and on our test molecules r²SCAN's 2p shifts of Al, Si, P and S were on average 6 to 7% larger than all-electron PySCF's, by up to 0.6 eV, and some metals' were off by as large a share or more. A small shift whose initial- and final-state parts nearly cancel can be off by a larger one. A member with unlike atoms of an element gives the sort that its note names. Unless the quantity names an element, that atom can be of another element from one member to the next, as the one that binds comes first. Outside metals each face has its own zero, its vacuum level, so a change of binding energy between faces includes that of their potentials, and spectra wouldn't show it as it stands. Members can differ in their site and coverage, and their own records have the known errors."], "members": [{"member": "bare monoclinic HfO₂(-111)", "note": "3d5/2 of Br in HBr, bonded to H, and to Hf of the surface; counted from free HBr's Br bonded to H; its sort is unchecked against measurements", "r²SCAN": -0.47, "HSE06": -0.44, "PBEsol": -0.56}, {"member": "hydroxylated monoclinic HfO₂(-111), with 2.3 terminal OH and 2.3 bridging OH per nm²", "note": "3d5/2 of Br in HBr, bonded to H, and to Hf of the surface; counted from free HBr's Br bonded to H; its sort is unchecked against measurements", "r²SCAN": -2.33, "HSE06": -2.29, "PBEsol": -2.38}], "agreement": {"margin": 0.1, "all methods": {"on_each_member's_sign": {"agree": 2, "disagree": 0}, "on_each_pair's_order": {"agree": 1, "disagree": 0}}, "HSE06 against r²SCAN": {"on_each_member's_sign": {"agree": 2, "disagree": 0}, "on_each_pair's_order": {"agree": 1, "disagree": 0}, "mean_difference": 0.035, "mean_absolute_difference_as_percent_of_the_mean_size": 2.5, "mean_absolute_difference_in_changes_between_members_as_percent_of_their_mean_size": 0.5}, "PBEsol against r²SCAN": {"on_each_member's_sign": {"agree": 2, "disagree": 0}, "on_each_pair's_order": {"agree": 1, "disagree": 0}, "mean_difference": -0.07, "mean_absolute_difference_as_percent_of_the_mean_size": 5.0, "mean_absolute_difference_in_changes_between_members_as_percent_of_their_mean_size": 2.2}}}, {"quantity": "shift from the substrate's own line, of a surface atom that the species has changed, in eV", "methods_and_checks": ["Plane-wave PAW DFT in VASP 6.6.1, as the difference of total energies with and without a core hole, corrected on a surface for the hole's periodic images. Each functional takes the same structure, which r²SCAN+rVV10 in our DFT code relaxed, mostly from a learned potential's proposal. Each element's binding energies are tied to one measured line, so the functionals' agreement on their size shows little, and it's their changes between members that test them. The runs have a frozen core, and on our test molecules r²SCAN's 2p shifts of Al, Si, P and S were on average 6 to 7% larger than all-electron PySCF's, by up to 0.6 eV, and some metals' were off by as large a share or more. A small shift whose initial- and final-state parts nearly cancel can be off by a larger one. A member with unlike atoms of an element gives the sort that its note names. Unless the quantity names an element, that atom can be of another element from one member to the next, as the one that binds comes first. Outside metals each face has its own zero, its vacuum level, so a change of binding energy between faces includes that of their potentials, and spectra wouldn't show it as it stands. Members can differ in their site and coverage, and their own records have the known errors."], "members": [{"member": "bare monoclinic HfO₂(-111)", "note": "4f7/2 of surface Hf bonded to 6 O, and to Br of the species; its sort is unchecked against measurements", "r²SCAN": 0.28, "HSE06": 0.31, "PBEsol": 0.26}, {"member": "hydroxylated monoclinic HfO₂(-111), with 2.3 terminal OH and 2.3 bridging OH per nm²", "note": "4f7/2 of surface Hf bonded to 6 O, and to Br of the species; its sort is unchecked against measurements", "r²SCAN": 0.2, "HSE06": 0.22, "PBEsol": 0.19}], "agreement": {"margin": 0.1, "all methods": {"on_each_member's_sign": {"agree": 2, "disagree": 0}, "on_each_pair's_order": {"agree": 0, "disagree": 0, "too_close_to_tell": 1}}, "HSE06 against r²SCAN": {"on_each_member's_sign": {"agree": 2, "disagree": 0}, "on_each_pair's_order": {"agree": 0, "disagree": 0, "too_close_to_tell": 1}, "mean_difference": 0.025, "mean_absolute_difference_as_percent_of_the_mean_size": 10.4, "mean_absolute_difference_in_changes_between_members_as_percent_of_their_mean_size": null}, "PBEsol against r²SCAN": {"on_each_member's_sign": {"agree": 2, "disagree": 0}, "on_each_pair's_order": {"agree": 0, "disagree": 0, "too_close_to_tell": 1}, "mean_difference": -0.015, "mean_absolute_difference_as_percent_of_the_mean_size": 6.3, "mean_absolute_difference_in_changes_between_members_as_percent_of_their_mean_size": null}}}]}